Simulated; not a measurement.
{"formula": "K2SrV3F12", "space_group": "C2/m", "property": "band gap", "method": {"name": "HSE06, without phonons or spin–orbit coupling", "program": "dft", "known_error": "In our tests on 44 magnetic insulators of 3d metals, HSE06 missed the measured gap, mostly an edge of absorption, by 0.7 eV on average, and was usually too wide."}, "notes": ["HSE06 can hold up moments and open a false gap in a compound that is really a metal, as many with one d electron or a mixed valence are.", "Coordinates of k are in the reciprocal axes of the conventional cell.", "The remaining notes are on the crystal's structure and ground state.", "r²SCAN+U can choose the wrong magnetic order, or give one to a crystal that really has none.", "With a U, an order of the d orbitals can distort a crystal far more than it really does."], "caution": "The crystal's structure or ground state is in some doubt; see the notes after the results.", "values": {"band_gap_eV": 0.93, "gap_type": "direct", "valence_top_at": "zone-boundary point k = (1, 0, 0)", "conduction_bottom_at": "zone-boundary point k = (1, 0, 0)", "least_direct_gap_eV": 0.93, "sizes_of_the_largest_moments_within_atomic_spheres_μB": {"V": 2.18}}, "structure": {"cell": {"a": 12.542, "b": 7.478, "c": 8.029, "beta": 128.8}, "sites": [["K", "4i", 0.3601, 0, 0.7087], ["Sr", "2a", 0, 0, 0], ["V", "2c", 0, 0, 0.5], ["V", "4e", 0.25, 0.25, 0], ["F", "4i", 0.0965, 0, 0.3671], ["F", "4i", 0.2308, 0, 0.0741], ["F", "8j", 0.0866, 0.2971, 0.9639], ["F", "8j", 0.1427, 0.1873, 0.7014]], "relaxed_in": "r²SCAN+U (U = 1 eV on V)", "starting_structure": "a calculated one from the Alexandria database"}, "ground_state": {"method": "r²SCAN+U", "program": "dft", "energy_above_hull_meV_per_atom": 26, "band_gap_eV": 0.25, "magnetic_order": "ferromagnetic", "kind_of_order_is_decided_in_this_method": false}, "notes_on_the_results": {"notes": ["Both edges belong to the majority spin.", "The valence bands are as high at the zone-boundary point k = (0, 0, 0.5), to within 0.01 eV.", "The remaining notes are on the crystal's structure and ground state.", "The crystal's relaxation moved far from the starting structure.", "The crystal's relaxation began in space group R-3m with 18 atoms in the primitive cell, and didn't keep that symmetry.", "The magnetic order is undecided, since the lowest states are too close to rank with confidence."]}, "run_times": {"this_property": ["HSE06 single point with band energies, 3 runs (18 atoms, 3×3×3 k-mesh, spin-polarised): from 65 s to 2.1 min (both of those: bands at 7 k-points) on 16 vCPUs (Intel Xeon), summing to 4.3 min.", "PBEsol+U single point, 2 runs (18 atoms, 2×2×2 k-mesh, spin-polarised): 9 to 20 s each on 4 vCPUs (Intel Xeon).", "PBEsol+U search for the lowest filling of the orbitals (18 atoms, 2×2×2 k-mesh, spin-polarised, light settings): 1.9 min on 4 vCPUs (Intel Xeon).", "Together these used 79 vCPU-minutes."]}}